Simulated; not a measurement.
{"material": "amorphous HfSiO₄", "defect": "Sb in place of Si", "method": "These results are calculated by density functional theory, in the hybrid HSE06 unless a key names another functional. The film is modelled by 6 periodic cells, with no surface, which were chosen from 8 for a low energy, a wide gap and few dangling bonds. First the learned potential PET-MAD-S 1.6 quenched them from the melt at about 70 K/ps, with springs to keep hot anions from pairing. r²SCAN then aged each by keeping whichever of over 100 local disturbances lowered it, and r²SCAN+rVV10 relaxed it to zero stress. Plain r²SCAN then relaxed its atoms once more. Each site is a random Si atom of a cell. The film only relaxes about the defect, and isn't melted or annealed with it, so an impurity that was there during growth may be bonded otherwise. Our plane-wave PAW DFT code relaxed each charge at fixed volume and spin, first in r²SCAN (500 eV) from distorted starts and from the neighbouring charges' structures, and then in HSE06 (450 eV) from the best of those, at Γ. Spin–orbit coupling and zero-point motion are left out. Charged cells have Kumagai and Oba's correction, and vertical levels that of Gake et al., both in our own code, with the film's dielectric constants from perturbation theory in r²SCAN, at Γ in one to three of its cells.", "known_error": "In our tests, mostly on vacancies, H and main-group guests in oxides and nitrides, a site's thermodynamic level in HSE06 moved by 0.05 eV in VASP at the same structures (root mean square), by 0.2 in a cell four times as large, and by 0.2 with 60% more starts, which moved a mean of six sites by 0.1. Most hardly moved, and a few by 1 eV or more. Those starts moved HSE06's vertical levels by 0.4 eV, and formation energies in both HSE06 and r²SCAN by 0.2, apart from two sites in Si₃N₄. Where we compared them, HSE06's gaps of such cells lay from about 1.5 eV under measured ones (SiO₂ and AlN) to about 1 over (Nb₂O₅), so whether a level near an edge is in a real film's gap isn't settled.", "check_against_measurements": "In HSE06, eleven vertical levels in amorphous oxides were 0.9 eV from measured absorption, photoemission and detrapping energies (root mean square), which misses our bar of 0.6, though an absorption also has the attraction that these leave out. The error in a change was 1.2 eV, against 2.1 for predicting none. HSE06's thermodynamic levels in two silicate glasses failed against redox potentials in melts: under 80% of pairs were in order, and changes were worse than predicting none. A melt compensates each charge and these cells don't, and the errors follow the defect's charge, by about 1 eV for each unit.", "definitions": "A level is the Fermi level at which two relaxed charges are equal in energy, whatever barrier lies between them. A vertical level keeps the atoms of its first charge, and has no attraction between electron and hole. Each method's edges are its own highest filled and lowest empty levels of the same cell with nothing added. They can be tail states, and they and the film's own traps can lie on the miscoordinated atoms that a fast quench leaves. U is the level at which a charge gains an electron less that at which it loses one. It is given only at sites where every carrier is on or beside the defect, and the spin on the Sb changes in both steps with no bond between anions made or broken, so its mean needn't be the difference of the mean levels. A carrier counts as spread if under about half of it lies in a sphere of 15 atoms' volume. So small a cell can't hold a shallow, hydrogen-like state. A state with no unpaired electron is spin-restricted. Each method has its own state of each charge, which is the lowest that it found, except that one with a spread carrier has to be 0.7 eV lower to count, and one with a carrier trapped elsewhere 0.5 eV. Charges that weren't tried can be lower, as the film itself can trap further carriers. A bond is any contact within 0.45 Å of the covalent radii's sum that no third atom bridges at over 80°. Formation energies have the Fermi level at the method's own valence edge, and exchange atoms with rhombohedral Sb and Si. They leave out what the glass itself gained, where undoing the defect shows a gain. If the Sb held all the change, its formal valence would be the charge plus 4.", "charges_tried": ["+1", "0", "−1"], "sites": 6, "levels": [{"charges": "+1/0", "above_valence_edge_in_hse06_ev": {"mean": 2.79, "standard_deviation": 0.47, "sites": 6}, "below_conduction_edge_in_hse06_ev": {"mean": 3.15, "standard_deviation": 0.45, "sites": 6}, "above_valence_edge_by_site_in_hse06_ev": [2.0, 2.84, 3.21, 2.51, 3.26, 2.91], "above_valence_edge_in_r2scan_ev": {"mean": 1.84, "standard_deviation": 0.48, "sites": 6}}, {"charges": "0/−1", "above_valence_edge_in_hse06_ev": {"mean": 2.06, "standard_deviation": 0.69, "sites": 6}, "below_conduction_edge_in_hse06_ev": {"mean": 3.88, "standard_deviation": 0.69, "sites": 6}, "above_valence_edge_by_site_in_hse06_ev": [0.96, 2.49, 1.55, 2.22, 2.9, 2.24], "above_valence_edge_in_r2scan_ev": {"mean": 1.29, "standard_deviation": 0.64, "sites": 6}}, {"charges": "+1/−1", "above_valence_edge_in_hse06_ev": {"mean": 2.42, "standard_deviation": 0.53, "sites": 6}, "below_conduction_edge_in_hse06_ev": {"mean": 3.52, "standard_deviation": 0.52, "sites": 6}, "above_valence_edge_by_site_in_hse06_ev": [1.48, 2.66, 2.38, 2.37, 3.08, 2.57], "above_valence_edge_in_r2scan_ev": {"mean": 1.57, "standard_deviation": 0.51, "sites": 6}}], "vertical_levels": [{"from_charge": "+1", "to_charge": "0", "above_valence_edge_in_hse06_ev": {"mean": 5.09, "standard_deviation": 0.14, "sites": 6}, "below_conduction_edge_in_hse06_ev": {"mean": 0.85, "standard_deviation": 0.17, "sites": 6}, "above_valence_edge_by_site_in_hse06_ev": [4.89, 5.0, 5.12, 5.09, 5.19, 5.28]}, {"from_charge": "0", "to_charge": "+1", "above_valence_edge_in_hse06_ev": {"mean": 0.57, "standard_deviation": 0.17, "sites": 5}, "below_conduction_edge_in_hse06_ev": {"mean": 5.38, "standard_deviation": 0.2, "sites": 5}, "above_valence_edge_by_site_in_hse06_ev": [null, 0.43, 0.7, 0.35, 0.65, 0.72], "notes_on_hse06": ["At 1 of the 6 sites there is no value, as a carrier lay away from the defect, the orbital nearest the gap wasn't the defect's, the changed state wasn't found on it, or a calculation failed. The mean leaves such sites out."]}, {"from_charge": "0", "to_charge": "−1", "above_valence_edge_in_hse06_ev": {"mean": 3.83, "standard_deviation": 0.85, "sites": 6}, "below_conduction_edge_in_hse06_ev": {"mean": 2.11, "standard_deviation": 0.82, "sites": 6}, "above_valence_edge_by_site_in_hse06_ev": [2.18, 4.08, 4.35, 3.76, 4.5, 4.13]}, {"from_charge": "−1", "to_charge": "0", "above_valence_edge_in_hse06_ev": {"mean": 0.75, "standard_deviation": 0.49, "sites": 6}, "below_conduction_edge_in_hse06_ev": {"mean": 5.19, "standard_deviation": 0.48, "sites": 6}, "above_valence_edge_by_site_in_hse06_ev": [0.05, 1.06, 0.44, 0.83, 1.46, 0.65]}], "u_by_charge_in_hse06_ev": {"0": {"mean": -0.73, "standard_deviation": 0.53, "sites": 6}}, "states_in_hse06": [{"charge": "+1", "sites_where_it_is_the_lowest_of_the_charges_tried_somewhere_in_the_gap": 6, "sites_by_unpaired_electrons": {"0": 6}, "bonds_of_the_added_Sb": {"O": {"mean_number": 4.3, "mean_length_angstrom": 1.89}}, "formation_energy_in_r2scan_ev": {"mean": 4.2, "standard_deviation": 0.35, "sites": 6}}, {"charge": "0", "sites_by_where_its_carriers_lie": {"on or beside the defect": 6}, "sites_where_it_is_the_lowest_of_the_charges_tried_somewhere_in_the_gap": 0, "sites_by_unpaired_electrons": {"1": 6}, "sites_by_element_with_most_spin": {"Sb": 6}, "spin_on_the_added_Sb_where_the_state_has_unpaired_electrons": {"mean": 0.42, "standard_deviation": 0.02, "sites": 6}, "bonds_of_the_added_Sb": {"O": {"mean_number": 3.8, "mean_length_angstrom": 1.95}}, "formation_energy_in_r2scan_ev": {"mean": 6.04, "standard_deviation": 0.6, "sites": 6}}, {"charge": "−1", "sites_by_where_its_carriers_lie": {"on or beside the defect": 6}, "sites_where_it_is_the_lowest_of_the_charges_tried_somewhere_in_the_gap": 6, "sites_by_unpaired_electrons": {"0": 6}, "bonds_of_the_added_Sb": {"O": {"mean_number": 3.7, "mean_length_angstrom": 2.04}}, "formation_energy_in_r2scan_ev": {"mean": 7.33, "standard_deviation": 1.11, "sites": 6}}], "film": {"cells": 6, "atoms_in_a_cell": {"Hf": 18, "O": 72, "Si": 18}, "atoms_of_all_its_cells_by_number_of_bonds_in_r2scan": {"Hf": {"5": 20, "6": 59, "7": 25, "8": 4}, "O": {"2": 219, "3": 196, "4": 17}, "Si": {"4": 107, "5": 1}}, "density_in_r2scan_rvv10_g_per_cm3": 5.42, "static_dielectric_constant_in_r2scan": 9.19, "electronic_dielectric_constant_in_r2scan": 3.09, "gap_in_hse06_ev": 5.94, "gap_in_r2scan_ev": 4.77, "cells_found_to_trap_one_hole_stably_with_nothing_added_in_hse06": "6 of 6", "level_of_that_hole_above_valence_edge_in_hse06_ev": {"mean": 0.82, "standard_deviation": 0.19, "sites": 6}, "cells_found_to_trap_one_electron_stably_with_nothing_added_in_hse06": "6 of 6", "level_of_that_electron_above_valence_edge_in_hse06_ev": {"mean": 5.36, "standard_deviation": 0.13, "sites": 6}}, "run_times": ["a batch of r²SCAN relaxations in our DFT code, 90 runs (108 atoms): 13 to 666 s each on 16 vCPUs (AMD EPYC).", "a batch of HSE06 relaxations in our DFT code, 31 runs (108 atoms): 52 to 350 s each on 16 vCPUs (AMD EPYC).", "a batch of HSE06 single points in our DFT code, 6 runs (108 atoms): 257 to 363 s each on 16 vCPUs (AMD EPYC)."]}